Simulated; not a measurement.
{"formula": "RbPdIO6", "space_group": "P312", "property": "band gap", "method": {"name": "HSE06, without phonons or spin–orbit coupling, but for the values that name the coupling", "program": "dft", "known_error": "We have no test on such crystals, and in our tests on nine compounds of Pd, Pt or Ir without moments, none an oxide, fluoride or chloride, HSE06 missed the measured gap by 0.3 eV on average, either way."}, "notes": ["If this gap lies between the filled and the empty d levels of Pd, excitations within that shell can absorb light far below it.", "HSE06's band edges were sought on its k-mesh, at points where the ground state's bands lie at or near their edges, and where its own levels pointed to a narrower gap. So a place that symmetry doesn't fix is usually taken from those bands, and is only rough.", "The change that spin–orbit coupling makes to the gap is from HSE06 made self-consistent with it.", "Coordinates of k are in the reciprocal axes of the conventional cell."], "values": {"band_gap_eV": 3.34, "gap_type": "direct", "valence_top_at": "near k = (0.67, −0.33, 0.05)", "conduction_bottom_at": "near k = (0.67, −0.33, 0.05)", "least_direct_gap_eV": 3.34, "band_gap_with_spin_orbit_eV": 3.28, "least_direct_gap_with_spin_orbit_eV": 3.28}, "structure": {"cell": {"a": 5.154, "c": 6.42}, "sites": [["Rb", "1a", 0, 0, 0], ["Pd", "1d", "1/3", "2/3", 0.5], ["I", "1f", "2/3", "1/3", 0.5], ["O", "6l", 0.3787, 0.0153, 0.6673]], "relaxed_in": "r²SCAN", "starting_structure": "a calculated one from the Open Quantum Materials Database"}, "ground_state": {"method": "r²SCAN", "program": "dft", "energy_above_hull_meV_per_atom": 0, "band_gap_eV": 2.05, "band_gap_with_spin_orbit_eV": 2.0, "magnetic_order": "none"}, "run_times": {"this_property": ["HSE06 single point with band energies, 2 runs (9 atoms): 24 s (24 k-points, bands at 2 k-points) and 40 s (81 k-points, bands at 4 k-points) on 16 vCPUs (Intel Xeon).", "HSE06+SOC single point with band energies (9 atoms, 24 k-points, bands at 2 k-points): 2.2 min on 16 vCPUs (Intel Xeon).", "Together these used 53 vCPU-minutes."]}}